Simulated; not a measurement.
{"property": "adsorption energy", "adsorbate": "SiMe3(OMe)", "adsorbate_name": "methoxytrimethylsilane", "adsorbate_formula": "C4H12OSi", "surface": "bare Rh(111)", "series": ["Adsorption of trimethylsilyl compounds, Me3SiX, on bare Rh(111), changing the group X", "Adsorption of SiMe3(OMe) on the close-packed faces of bare metals, changing the metal"], "definition": "The energy of the slab with one adsorbate, less those of the relaxed clean slab and the free adsorbate, so that a negative one means binding. It has no zero-point, thermal or spin–orbit term.", "method": "Plane-wave PAW DFT, with a dipole correction and Gaussian smearing of 0.2 eV, extrapolated to none. r²SCAN+rVV10 relaxed the slabs at a cutoff of 570 eV with a shifted 2×2 mesh, and their energies are single points with a Γ-centred 3×3 mesh. rev-vdW-DF2 and vdW-DF2 each relaxed the lowest structure and its references again, with no search of its own (so a looser form may be lower in it) and with the slab scaled to its own lattice, at 510 eV (570 for vdW-DF2). The free adsorbate is in a box, at Γ with 0.01 eV of smearing, relaxed from a conformer that the learned potential OrbMol chose. The DFT code's cutoffs are the middle of a smooth edge, and its single points have its search for lower electronic states. The slab's runs have no spin, though r²SCAN+rVV10 would lower the clean one's free energy at this smearing by 0.10 eV by making it magnetic, which is probably an artefact.", "slab": "The slab was cut from the bulk crystal, with 4 atomic layers. The lowest 2 are held at the bulk's places. Its cell has 64 Rh, and one adsorbate on one side, which is 1.01 per nm².", "search": "The learned potential PET-MAD with D3 and another learned potential proposed poses from 240 starts and 48 further moves. DFT took a few steps in 10 trials, and went on to relax 4. The search was for the whole molecule, and didn't look for its reactions, whose products may lie much lower. Starts were put in contact, so a barrier may lie between the gas and a structure here.", "known_errors": "Against 16 measured energies of NH₃ and small organic molecules on Cu, Ag, Au and Pt, r²SCAN+rVV10 failed our check. It missed them by 0.22 eV on average (31% of their mean), always binding too strongly, and changes between like cases by 0.22 eV (42%). The other methods' errors in the energies were 11% in rev-vdW-DF2, 34% in vdW-DF2 and 55% in RPBE (4 cases). None of those adsorbates had Si. Against the RPA on its own structures, on Cu, Ru, Mo and TiN, r²SCAN+rVV10 bound molecules more strongly by 0.42 eV on average (44%, in 38 cases), and atoms and radicals by 0.45 eV (12%, in 17). rev-vdW-DF2 did so by 21% and 13%. In 70 random cases, two searches that were at least as thorough as this one differed by over 0.05 eV in five (by up to 1.2 eV, or about 50%), and in a sixth only one of them found a minimum with the molecule whole. So a lower structure is missed in a few per cent or more. In 25 cases, 1.3 to 2 times the area moved the energy by 0.02 eV on average (1%), and 0.19 at most. On ten metallic faces two more held layers moved CO's and O's energies by 0.06 eV on average (2%), and by 0.13 at most.", "adsorption_energy_eV": {"r²SCAN+rVV10": -1.03, "rev-vdW-DF2": -0.75, "vdW-DF2": -0.57}, "agreement": "The 3 functionals agree on the sign. They span 0.46 eV, or 45% of r²SCAN+rVV10's value.", "log10_of_the_desorption_rate_per_s": {"about": "Only an estimate, which takes the binding energy for the barrier. Its prefactor of 1e16 per second is assumed, and could be off by two or three powers of ten. Each 0.1 eV of error in the energy is about another, and r²SCAN+rVV10 mostly binds too strongly, so the true rate is probably higher, and may lie outside the range. A reaction may come first.", "150 °C": {"r²SCAN+rVV10": 4, "range_over_the_functionals": [4, 9]}, "300 °C": {"r²SCAN+rVV10": 7, "range_over_the_functionals": [7, 11]}}, "in_r²SCAN+rVV10": {"geometry": {"about": "A bond here is a distance within 0.4 Å of the sum of two covalent radii, or 0.3 Å with H.", "binding": "Its O is bonded to 1 Rh of the surface.", "bonds_to_the_surface": {"adsorbate O (which had bonds to 1 C and 1 Si) to surface Rh": {"ang": [2.31], "bond_index_ICOBI": [0.16]}}, "height_of_its_lowest_O_over_the_outermost_Rh_ang": 2.4, "its_most_changed_bonds_free_and_adsorbed_ang": {"Si–O": [[1.653, 1.698]], "C–O": [[1.413, 1.435]], "C–H": [[1.092, 1.106], [1.09, 1.101], [1.092, 1.101], [1.096, 1.092]]}, "angles_free_and_adsorbed_deg": {"at its bonded O": [[122.8], [116.9]]}, "largest_move_in_the_slab_but_for_H_ang": {"Rh": 0.1}, "shortest_distance_to_its_periodic_images_ang": 5.44}, "parts_of_the_energy_eV": {"straining_the_slab": 0.05, "straining_the_adsorbate": 0.12, "between_its_periodic_images_without_the_slab": 0.0, "joining_the_two_in_those_shapes": -1.2}, "rVV10's_term_within_the_whole_eV": -0.6, "bader_charges_e": {"net_on_the_adsorbate's_atoms": 0.01, "at_its_closest_bonds_before_and_after": {"adsorbate O (which had bonds to 1 C and 1 Si)": [-1.42, -1.36], "surface Rh": [-0.06, 0.1]}}, "dipole_of_the_free_adsorbate_debye": 0.98, "work_function_clean_and_covered_eV": [5.23, 3.95], "d_band_centre_of_the_clean_site_from_the_fermi_level_eV": {"Rh": -1.91}, "other_relaxed_structures": [{"binding": "Its H is near enough to the surface's Rh for a long or partial bond.", "closest_bonds": ["adsorbate H (which had bonds to 1 C) to surface Rh, 2.08 Å"], "energy_from_the_same_zero_eV": -0.78}], "structure": {"about": "In Å, from the slab's nearest atom, with z along the outward normal.", "cell_ang": [[10.714, 0.0, 0.0], [-5.357, 9.279, 0.0], [0.0, 0.0, 27.0]], "adsorbate": ["Si -0.39 1.74 3.46", "C -0.36 -0.06 3.04", "H 0.05 -0.64 3.87", "H 0.30 -0.29 2.18", "H -1.36 -0.46 2.81", "C 1.29 2.53 3.34", "H 1.24 3.62 3.42", "H 1.94 2.16 4.14", "H 1.79 2.29 2.39", "C -1.07 1.94 5.19", "H -0.49 1.31 5.86", "H -2.11 1.62 5.26", "H -0.99 2.96 5.57", "C -2.02 3.77 2.83", "O -1.47 2.52 2.40", "H -2.39 3.69 3.85", "H -2.87 4.01 2.18", "H -1.28 4.57 2.76"], "nearest_atoms_of_the_slab": ["Rh 0.00 0.00 0.00", "Rh -2.69 4.66 -0.02", "Rh -1.34 2.34 0.10", "Rh 1.35 2.34 -0.01", "Rh -4.04 2.32 -0.02", "Rh 0.01 4.67 -0.02", "Rh 1.33 -2.31 -0.02", "Rh -2.70 0.00 -0.02", "Rh 2.68 0.01 -0.01", "Rh 4.01 2.33 -0.01", "Rh -1.35 -2.31 -0.02", "Rh -5.37 4.65 -0.01", "Rh 2.68 4.66 -0.01", "Rh -1.34 6.98 -0.01"]}}, "as_the_other_functionals_relaxed_it": {"rev-vdW-DF2": {"lattice_longer_by_percent": 0.6, "bond_from_its_O_to_Rh_ang": 2.38}, "vdW-DF2": {"lattice_longer_by_percent": 4.3, "binding": "No atom of it is within bonding distance of the surface, and it has no ordinary hydrogen bond.", "distance_from_its_O_to_Rh_ang": 2.84}}, "orbital_levels_from_the_vacuum_eV": {"about": "An empty level within 1.2 eV of the vacuum is left out.", "r²SCAN+rVV10": {"free_adsorbate": {"highest_filled": -6.44}}}, "runs_below": "They are those on the slab with its adsorbate, and any that ran out of memory. The references' had like inputs, and are left out with their warnings. The first steps were stopped after six on purpose, which the DFT code can call a failure.", "run_times": ["relaxations with a learned potential, and not DFT (82 atoms): 31 s on one shared H100.", "search for poses with the learned potential PET-MAD-S 1.6.0 and D3 (82 atoms): 1,319 s on 16 vCPUs (AMD EPYC).", "r²SCAN+rVV10 first steps from several poses in the DFT code, 3 runs (82 atoms): 649 to 2,137 s each on 8 vCPUs (AMD EPYC, Intel Xeon).", "r²SCAN+rVV10 relaxation, 3 runs (82 atoms): 232 to 474 s each on 8 vCPUs (AMD EPYC, Intel Xeon).", "r²SCAN+rVV10 single point, 3 runs (82 atoms): 373 to 856 s each on 8 vCPUs (AMD EPYC, Intel Xeon).", "rev-vdW-DF2 relaxation (82 atoms): 233 s on 8 vCPUs (AMD EPYC).", "rev-vdW-DF2 single point (82 atoms): 105 s on 8 vCPUs (AMD EPYC).", "vdW-DF2 relaxation (82 atoms): 450 s on 8 vCPUs (AMD EPYC).", "vdW-DF2 single point (82 atoms): 98 s on 8 vCPUs (AMD EPYC)."]}